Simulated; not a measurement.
{"formula": "Mn5SiB2", "space_group": "I4/mcm", "property": "vacancy", "of": {"defect": "Si vacancy", "ends_as": "B on Si's site beside a vacancy of B", "charge": 0}, "method": {"name": "r²SCAN supercell, relaxed in a fixed cell", "program": "dft", "known_error": "In 25 pure metals the vacancy's energy was 0.3 eV from the measured one on average and up to 1.1 eV off; no alloy or metallic compound was checked, and of magnetic compounds only two oxides, whose O vacancies were 0.3 and 0.9 eV too high."}, "notes": ["It is in a ferromagnetic supercell of 80 atoms that repeats every 10.2 Å.", "In the compound the chemical potential of Si is at most its element's, and wherever it is lower, the vacancy costs less by as much.", "The remaining notes are on the crystal's structure and ground state.", "r²SCAN can give a metal moments that are too large, or that the real one lacks, and can choose the wrong order."], "structure": {"cell": {"a": 5.585, "c": 10.398}, "sites": [["Mn", "4c", 0, 0, 0], ["Mn", "16l", 0.1698, 0.6698, 0.1363], ["Si", "4a", 0, 0, 0.25], ["B", "8h", 0.3816, 0.8816, 0]], "relaxed_in": "r²SCAN", "starting_structure": "a calculated one from the Materials Project"}, "values": {"formation_energy_with_its_atom_put_in_its_element_eV": 2.55, "the_same_with_no_atom_moved_eV": 3.11, "element_as": "Si (space group Fd-3m)", "change_of_net_moment_muB": -0.5}, "ground_state": {"method": "r²SCAN", "program": "dft", "energy_above_hull_meV_per_atom": null, "magnetic_order": "ferromagnetic"}, "notes_on_the_results": {"notes": ["Relaxing moves the nearest atoms: 10 Mn by between 0.12 Å inwards and 0.02 Å outwards. One B atom moves into the empty site and leaves its own, so the defect is an antisite beside a vacancy of B. The distances that shorten by 0.4 Å or more, to under 3.6 Å, are 2 B–Mn from 4.22 to 2.28 Å, 1 B–Mn from 4.69 to 2.30 Å, 1 B–Mn from 3.80 to 2.30 Å, 1 B–Mn from 5.72 to 2.30 Å, 1 B–Mn from 5.02 to 2.31 Å, 1 B–Mn from 5.66 to 2.67 Å and 5 more, which may include new bonds.", "A learned potential (PET-OMat) gave DFT its first guess, and found no other low minimum by pushing the atoms around this vacancy. The potential also relaxed nearby atoms of other elements into the empty site. Only its lowest result was a further starting structure for DFT, with one B moved in from 3.4 Å away. That led to the lowest form. A form with the site still empty could persist behind a barrier, which wasn't calculated. Such a search can miss a still lower form. Also relaxed: the same site from its first guess, 0.35 eV higher (its largest move is Mn's 0.08 Å)."]}, "run_times": {"this_property": ["The learned potential PET-OMat, relaxations of a supercell with a vacancy (79 atoms, 1 defect position): 37 s on 16 vCPUs (AMD EPYC).", "r²SCAN relaxation in a fixed cell, 3 runs (3×3×3 k-mesh, spin-polarised): from 2.0 min (79 atoms, 4 steps) to 16 min (79 atoms, 5 steps) on 16 vCPUs, summing to 31 min.", "r²SCAN single point, 4 runs (spin-polarised): from 76 s to 8.8 min (both of those: 79 atoms, 3×3×3 k-mesh) on 16 vCPUs, summing to 19 min.", "r²SCAN single point (16 atoms, 135 k-points, spin-polarised): 23 s on 4 vCPUs (AMD EPYC).", "r²SCAN single point (79 atoms, 192 k-points, spin-polarised): 24 min on 32 vCPUs (Intel Xeon).", "Together these used 26 vCPU-hours.", "Its runs, timed or not, include those on the perfect crystal, but not any shared ones behind its element's energy.", "Besides those, the learned potential PET-OMat, relaxations with an atom of another element moved into the empty site: 13 min on 16 vCPUs (AMD EPYC), for 64 vacancies at once."]}}